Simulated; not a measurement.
{"formula": "SnVCl6", "space_group": "P-31c", "property": "band gap", "method": {"name": "HSE06, without phonons or spin–orbit coupling, but for the values that name the coupling", "program": "dft", "known_error": "In our tests on 44 magnetic insulators of 3d metals, HSE06 missed the measured gap, mostly an edge of absorption, by 0.7 eV on average, and was usually too wide."}, "notes": ["Whether the gap is direct is judged in the zone of the magnetic cell, which is twice as large as the crystal's primitive cell and folds its bands.", "HSE06 can hold up moments and open a false gap in a compound that is really a metal, as many with one d electron or a mixed valence are.", "That is with the moments along c, and is only an estimate, since a magnet's band edges may be other states in the two methods.", "The remaining notes are on the crystal's structure and ground state.", "r²SCAN+U+rVV10 can choose the wrong magnetic order, or give one to a crystal that really has none."], "caution": "The crystal's structure or ground state is in some doubt; see the notes after the results.", "structure": {"cell": {"a": 6.274, "c": 11.708}, "sites": [["Sn", "2a", 0, 0, 0.25], ["V", "2c", "1/3", "2/3", 0.25], ["Cl", "12i", 0.0177, 0.3333, 0.1312]], "relaxed_in": "r²SCAN+U+rVV10 (U = 1 eV on V)", "starting_structure": "a guess, made by putting other elements into another crystal's structure, and relaxing or resizing it with learned potentials"}, "values": {"band_gap_eV": 1.92, "gap_type": "indirect", "least_direct_gap_eV": 1.96, "band_gap_with_spin_orbit_eV": 1.92, "sizes_of_the_largest_moments_within_atomic_spheres_μB": {"V": 2.42}}, "ground_state": {"method": "r²SCAN+U+rVV10", "program": "dft", "energy_above_hull_meV_per_atom": 0, "band_gap_eV": 1.24, "band_gap_with_spin_orbit_eV": 1.24, "magnetic_order": "antiferromagnetic"}, "notes_on_the_results": {"notes": ["Spin–orbit coupling doesn't change the gap in r²SCAN+U+rVV10 on this structure, and so is taken not to change HSE06's.", "The remaining notes are on the crystal's structure and ground state.", "A non-collinear magnetic order, of which none was calculated, is likely to be lower."]}, "run_times": {"this_property": ["HSE06 single point with band energies (32 atoms, 8 k-points, bands at 5 k-points, spin-polarised): 1.7 min on 32 vCPUs (Intel Xeon)."]}}